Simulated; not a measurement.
{"formula": "IrO2", "space_group": "P4_2/mnm", "property": "relaxed structure and ground state", "method": {"name": "revPBE", "program": "dft", "in_general": "The crystal is relaxed with density functional theory in a plane-wave PAW code, using revPBE, a GGA functional, with spin. DFT starts from a learned potential's guess (PET-MAD or PET-OMat) where that lies near the starting structure, and from the starting structure too where the guess goes far. A few collinear magnetic orders are tried wherever a moment survives, and the relaxation keeps the starting symmetry unless such an order lowers it. All this is at 0 K, for perfectly ordered crystals, without zero-point energy, spin–orbit coupling, a Hubbard U or long-range dispersion forces."}, "values": {"volume_Å3_per_atom": 11.03, "density_g_per_cm3": 11.25, "formation_energy_eV_per_atom": -0.628, "band_gap_eV": 0.0, "magnetic_order": "none"}, "structure": {"cell": {"a": 4.556, "c": 3.189}, "sites": [["Ir", "2a", 0, 0, 0], ["O", "4f", 0.3082, 0.3082, 0]], "relaxed_in": "revPBE", "starting_structure": "a measured one from the Crystallography Open Database", "before_relaxation": {"space_group": "P4_2/mnm", "cell": {"a": 4.505, "c": 3.159}, "sites": [["Ir", "2a", 0, 0, 0], ["O", "4f", 0.3077, 0.3077, 0]]}}, "measured": ["Measured at an unlisted temperature: a = 4.505 Å and c = 3.159 Å (Bolzan et al., Acta Crystallographica B, 1997; COD 2101854). The relaxed volume is 3.2% larger. In the measured cell, the relaxed fractional coordinates put every atom within 0.01 Å of its measured place."], "notes_on_the_results": {"notes": ["Relaxed IrO₂: space group P4_2/mnm, 6 atoms in the primitive cell, 11.03 Å³ per atom, 11.25 g/cm³", "Neighbours: Ir has 6 O (2 at 1.99 and 4 at 2.02 Å) [IrO₆ octahedron, angles 76 to 104°]. O has 3 Ir (1 at 1.99 and 2 at 2.02 Å). The shortest Ir–Ir distance is 3.19 Å.", "Formation energy: −0.628 eV per atom, from fcc Ir (space group Fm-3m) and O₂ molecules.", "Magnetism: no moments. No lower state came from starting with parallel or opposed spins. The first, coarse run had moments, which died in the relaxation.", "Band gap (revPBE): none, so it is a metal. The density of states at the Fermi level, averaged over about 0.1 eV, is 0.51 per eV per atom."]}, "run_times": {"this_calculation": ["revPBE single point, 13 runs: from 3 s (6 atoms, 175 k-points, spin-polarised) to 8 s (12 atoms, 160 k-points, spin-polarised, light settings) on 4 vCPUs, summing to 58 s.", "revPBE relaxation, 2 runs (6 atoms, 588 k-points, spin-polarised, 6 steps): 8 to 12 s each on 4 vCPUs.", "revPBE single point with band energies (6 atoms, 648 k-points, bands at 301 k-points): 4 s on 4 vCPUs (AMD EPYC).", "Together these used 5.5 vCPU-minutes."]}}